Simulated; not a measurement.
{"formula": "NiCoSe4", "space_group": "C2/m", "property": "optical response and colour of a metal", "method": {"name": "r²SCAN+rVV10", "program": "dft", "known_error": "In our tests on 21 metals, its reflectance near 633 nm missed the measured one by 4 percentage points in the median, but by 19 to 28 in copper, TiN and AuAl₂, and in an earlier test by 38 in VN."}, "notes": ["The spectrum is that of independent particles, without local fields or spin–orbit coupling. The free electrons' damping isn't calculated, but taken as 0.1 eV. The transitions between bands are smeared by 0.1 eV, and their lifetimes, which would smooth peaks and dips, are left out.", "A reflectance is a flat surface's at normal incidence, and the colour is that of its mirror reflection in daylight. They and ε are means over polarisations. The film is free-standing and has that mean ε, and the sunlight is AM1.5G. The sphere is far smaller than the wavelength, and a value for a range is a mean over photon energy.", "Local fields would change ε most for light polarised perpendicular to its layers.", "The lowest plasmon is taken as the first energy at which ε₁ rises through zero with an ε₂ under 2, or under 5 if that zero is sharp. The strongest peak of energy loss can lie far higher. Over 8 eV ε₁ often grazes zero, so the plasmon can be many eV wide, and another zero could have counted. Its energy hasn't been tested against measurement."], "structure": {"cell": {"a": 11.712, "b": 3.52, "c": 6.1, "beta": 121.41}, "sites": [["Ni", "2a", 0, 0, 0], ["Co", "2d", 0, 0.5, 0.5], ["Se", "4i", 0.1214, 0, 0.4581], ["Se", "4i", 0.3791, 0, 0.0492]], "relaxed_in": "r²SCAN+rVV10", "starting_structure": "a calculated one from the Alexandria database"}, "values": {"unscreened_plasma_energy_of_free_electrons_eV": 3.88, "least_unscreened_plasma_energy_over_polarisations_eV": 3.01, "polarisation_of_plasmon_and_onset": "in the direction in which the crystal conducts best", "lowest_plasmon_eV": 21.35, "interband_onset_eV": null, "reflectance_percent": {"450 nm": 54, "550 nm": 54, "633 nm": 54, "650 nm": 54}, "permittivity_at_633_nm": {"ε1": -0.33, "ε2": 19}, "interband_ε2": {"0.5 eV": 30, "0.75 eV": 31, "1 eV": 27, "1.25 eV": 28, "1.5 eV": 25, "2 eV": 19, "3 eV": 11, "5 eV": 5.9}, "plasmonic_quality_−ε1/ε2_at_633_nm": 0.02, "colour_CIELAB": {"L*": 78, "a*": 0, "b*": 0, "C*": 0}, "sunlight_absorbed_by_an_opaque_piece_percent": 44, "daylight_through_a_10_nm_film_percent": 24, "width_of_hyperbolic_range_eV": 0.0, "absorption_of_a_small_sphere_in_water_um2_per_um3": {"400 to 700 nm": 17, "700 to 1350 nm": 5.1}, "mean_interband_ε2_from_800_to_2500_nm": 28}, "ground_state": {"method": "r²SCAN+rVV10", "program": "dft", "energy_above_hull_meV_per_atom": 14, "magnetic_order": "none"}, "notes_on_the_results": {"notes": ["The free electrons' plasma energy is 3.88 eV (4.3 along b, 4.2 along c and 3.0 perpendicular to the bc plane). The plasmon is given for light polarised in the direction in which the crystal conducts best. That polarisation's ε₁ first rises through zero at 1.44 eV, but with an ε₂ of 24 that is too damped to count as a plasmon. The lowest zero that is sharp, or has little loss, is the plasmon at 21.35 eV.", "For light polarised in the direction in which the crystal conducts best, the ε₂ of the transitions between bands is already over 1 at 0.3 eV, the lowest energy that is looked at, so no onset is given. A clear window, in which it stays under 1 just above the plasmon, is looked for only where the plasmon lies under 5 eV.", "At 633 nm, by axis, ε is −4.6 + 19i at 12° from c, 0.28 + 21i along b and 3.3 + 19i at 44° from a. Depending on the polarisation, the reflectance runs from 50 to 58%, a contrast of 8 points.", "The absorption of a small sphere of it in water has no strong, clear peak between 0.5 and 5 eV, but rises to 73 μm² per μm³ by 5 eV. The sphere's plasmon needs ε₁ near −3.5 and a small ε₂.", "From 0.52 eV to 2.57 eV, ε₁ is negative for one polarisation and positive for another, and that is the widest of several such stretches. But to count as hyperbolic it has to be larger in size than ε₂ in both, and no such range is 0.05 eV wide. Within that stretch it comes nearest at 0.63 eV, where ε is −18 + 43i along b and 9.1 + 22i nearly perpendicular to the bc plane."]}, "run_times": {"this_property": ["r²SCAN+rVV10 single point with independent-particle optics (6 atoms, 560 k-points, 93 bands, k·p interpolation between the k-points): 83 s on 4 vCPUs (Intel Xeon)."]}}